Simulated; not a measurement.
{"fragment": "Al(N(CH3)2)(C2H5)", "formula": "AlC4H11N", "face": "D0₂₃-ZrAl₃(110)", "about": "Part of a network of reactions for the thermal atomic layer deposition of ZrAl3 on itself. The slab was cut from the crystal at rev-vdW-DF2's lattice (a = 4.007, c = 17.296 Å), and is 8.6 Å thick, with its lowest 57% of atoms held and Al outermost. In rev-vdW-DF2 it had the lowest surface energy of 26 endings of 5 low-index faces that aren't polar, each in its smallest cell, at chemical potentials midway between those of the film's equilibria with its two neighbouring solids. In rev-vdW-DF2's tests of this slab with Cl, CO and an adatom, a finer k-mesh than the energies' moved an energy of adsorption by up to 0.03 eV (1.9%), a wider cell (where the site was the same) by 0.01 eV (0.7%), and more held layers by 0.05 eV (3.6%), where the percentages are of those energies' mean size. The film is taken to be this form of the crystal, though it may grow in another, or be amorphous.", "method": "Plane-wave PAW DFT. rev-vdW-DF2 made the structures and vibrations, from starts that learned potentials proposed, and r²SCAN+rVV10, optB88-vdW and RPBE are single points on those structures. optB88-vdW is close kin to rev-vdW-DF2, so their agreement shows little, and RPBE has no dispersion, so it binds large fragments too weakly. A star marks what is adsorbed. Each fragment is alone in its cell on a clean face, where a film that grows is crowded and rough. Energies are electronic, with no zero-point energy unless they say so. The slab is Al66Zr18, with its lowest 48 atoms held, in a cell of 1.47 nm² by 27.5 Å, with a dipole correction. Its k-mesh is 2×2 shifted for structures and 3×3 shifted for energies, which are extrapolated from a Gaussian smearing of 0.2 eV. Each energy had a search for lower electronic states. rev-vdW-DF2's also tested for a magnet, and the other methods have spin only where it found one. Free molecules and solids were relaxed in rev-vdW-DF2 too, in cells and meshes of their own, and each method has one cutoff for them and the slab. Atoms count as bonded within 1.22 times the sum of their covalent radii plus 0.1 Å, and hollows of different stacking aren't told apart. Wavenumbers are with the slab held still, so by the reduced mass the stretch of a bond to one of its atoms is too low, by up to about half where that atom is much the lighter.", "search": "The learned potential PET-MAD relaxed 112 starts, which were made by docking it at random sites. It then tried 96 changes to the lowest. Another learned potential relaxed 144 more starts. DFT relaxed 5 of the proposed structures.", "known_errors": ["Against 9 binding energies of H, O and small molecules on Ru, Rh and Ir, derived from measurements, the mean absolute error was 0.33 eV (29% of the mean size) in rev-vdW-DF2, 0.49 (43%) in r²SCAN+rVV10, 0.33 (29%) in optB88-vdW and 0.29 (25%) in RPBE. In rev-vdW-DF2, all of them were too strong. RPBE's error is mostly that of NH₃ and two alkanes, which it binds too weakly or not at all. In rev-vdW-DF2, 7 differences between them of over 0.2 eV (0.61 on average) were 25% off, and 100% had the right sign. So rev-vdW-DF2 missed our pass mark (0.2 eV and 25%, with differences under 50% off and 85% right in sign). Trends between faces are barely tested. No measured case had a halogen, a precursor or a large ligand, or was on Mo or a compound.", "In all 26 whole reactions that were checked against tabulated enthalpies (of metal halides, carbonyls and RuO₄), all four methods put the way from the gaseous precursor to the film too far uphill, by a mean 1.6 to 1.9 eV a molecule (47% to 57% of the mean size). Their spread doesn't show this error, and how it's shared among the steps is unknown.", "A random 75 early fragments were searched again, about three times as hard and from another seed. In rev-vdW-DF2 that found a state over 0.1 eV lower (3% of a mean formation energy) in 6 of them, by at most 0.8 eV. The larger ones among them had had about 50 to 65 starts on PET-MAD, where later ones have 112."], "first_starts_that_became_something_else_on_PET-MAD": {"Al(N(CH3)2)* + C2H5*": 1}, "formation_energy_eV": {"reaction": "Al(solid) + 4 CH4(g) + NH3(g) → Al(N(CH3)2)(C2H5)* + 4 H2(g)", "rev-vdW-DF2": 1.19, "r²SCAN+rVV10": 1.52, "optB88-vdW": 1.0, "RPBE": 2.81, "range": "1.81 eV, 111% of their mean size (0.52 eV without RPBE)", "signs": "agree"}, "in_rev-vdW-DF2": {"bonded": "Al to 4 Al and 1 Zr; N to 1 Al", "bonds_to_the_slab_Å": {"Al1–Zr(s)": [2.83], "Al1–Al(s)": [2.86, 2.91, 3.08, 3.14], "N13–Al(s)": [2.0]}, "own_bonds_Å": {"Al1–C2": 2.0, "C2–C5": 1.54, "Al1–N13": 1.99, "C9–N13": 1.48, "N13–C14": 1.48}, "bader_charge_e": -0.47, "bader_charges_e": {"Al1": 1.2, "C2": -0.65, "C5": 0.03, "C9": 0.28, "N13": -1.51, "C14": 0.29}, "work_function_eV": {"clean": 4.21, "with_it": 3.9}, "d_band_centre_of_the_bonded_atoms_when_clean_eV": 1.24, "largest_move_of_a_slab_atom_Å": 0.22, "poses_and_their_eV_above_it_on_the_structures_mesh": [["Al to 4 Al and 1 Zr; N to 1 Al", 0.0], ["Al to 4 Al and 1 Zr; N to 1 Al", 0.03], ["Al to 3 Al and 1 Zr; N to 1 Al", 0.09]], "structure_Å": "Al1 0.00 0.00 1.32; C2 -1.05 -0.33 2.99; H3 -1.91 0.36 3.02; H4 -0.42 -0.06 3.86; C5 -1.56 -1.78 3.14; H6 -2.21 -2.06 2.29; H7 -2.14 -1.92 4.06; H8 -0.73 -2.51 3.16; C9 2.41 1.17 2.48; H10 1.97 1.24 3.49; H11 3.51 1.16 2.59; H12 2.12 2.06 1.90; N13 1.94 -0.06 1.80; C14 2.30 -1.23 2.62; H15 3.39 -1.31 2.73; H16 1.94 -2.16 2.14; H17 1.85 -1.17 3.62; Zr(s) -0.24 0.25 -1.49; Al(s) -0.70 2.72 0.05; Al(s) -2.74 0.73 -0.01; Al(s) 2.45 -0.23 -0.12; Al(s) 0.32 -2.37 -0.34"}, "run_times": ["a search for a fragment's poses with the learned potential PET-MAD (101 atoms): 962 s on 16 vCPUs (AMD EPYC).", "relaxations with a learned potential, and not DFT (101 atoms): 29 s on one shared H100.", "rev-vdW-DF2 relaxation of a slab, 6 runs (84 to 101 atoms): 34 to 627 s each on 16 vCPUs (AMD EPYC, Intel Xeon).", "rev-vdW-DF2 single point on a slab, with a search for lower electronic states, 4 runs (84 to 101 atoms): 20 to 921 s each on 16 vCPUs (AMD EPYC, Intel Xeon).", "r²SCAN+rVV10 single point on a slab, with a search for lower electronic states, 2 runs (84 to 101 atoms): 112 to 519 s each on 16 vCPUs (AMD EPYC, Intel Xeon).", "optB88-vdW single point on a slab, with a search for lower electronic states, 2 runs (84 to 101 atoms): 45 to 71 s each on 16 vCPUs (AMD EPYC).", "RPBE single point on a slab, with a search for lower electronic states, 2 runs (84 to 101 atoms): 30 to 46 s each on 16 vCPUs (AMD EPYC, Intel Xeon).", "rev-vdW-DF2 force constants of an adsorbate by finite differences in the DFT code, 3 runs (101 atoms): 426 to 691 s each on 16 vCPUs (AMD EPYC, Intel Xeon)."]}